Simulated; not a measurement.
{"formula": "Mn2PuSe4", "space_group": "Cmcm", "property": "orbital make-up of the electronic states", "method": {"name": "r²SCAN, with Löwdin's projections of the states", "program": "our DFT code", "known_error": "In our tests on 61 crystals, our DFT code and VASP agreed within 0.05 eV on a centre and 1 point on a share nine times in ten, but another choice of orbitals often changes a share by 10 to 60% of itself, and typically moves a centre by 0.1 eV, or by 0.3 for an early metal's d and 0.7 for a metal's p."}, "notes": ["Our DFT code projects the states on free atoms' orbitals, made orthogonal by Löwdin's method, and our own script averages over energy, so counts and shares are approximate.", "A shell's centre is the mean energy of the middle 80% of its filled states, over all its element's atoms, and its marks are the means around their 10% and 90% points. Its count includes its share of the bonds, so a formally empty shell has one too.", "Energies are from the Fermi level, and states are counted down to −12 eV, or −17 for Pu 6d and Se 4p. A shell may have gaps between its marks, so its centre is a mean and needn't be a level. Weight in a distant band can pull a mark far out, and the centre too.", "In reality the 5f states of Pu are much changed by spin–orbit coupling and by correlation, which are left out, so their figures are only a rough guide.", "Densities of states are of both spins, and are converged to about 5%, except beside narrow peaks and in dips. Those at the Fermi level are averaged over about 0.1 eV, so beside a steep edge they take in its tail.", "The rest of the states lies in shells that aren't named, such as most elements' outer s, or in no orbital, as between the atoms. Most metals' empty p shells aren't projected on, so their neighbours' counts and shares take in part of that weight.", "The d shell of Pu is wide enough to take in part of the neighbours' states, so its weight in the filled states and at the Fermi level can be too high.", "These states are calculated without spin–orbit coupling, which would split Se 4p.", "The remaining notes are on the crystal's structure and ground state.", "A partly filled 5f shell has several states in r²SCAN, and a calculation can end in one that is up to 0.1 eV per atom above the lowest, with another gap and another ranking of the magnetic orders.", "r²SCAN puts the filled 5f levels of plutonium too high and the empty ones too low, which can close a gap, and then makes its magnetic order unreliable.", "Without a U, r²SCAN can turn an insulating sulfide or selenide with moments into a metal, as r²SCAN did GaV₄S₈ in our tests, though most such metals had no gap in HSE06 either.", "r²SCAN can give a metal moments that are too large, or that the real one lacks, and can choose the wrong order."], "caution": "The crystal's structure or ground state is in some doubt; see the notes after the results.", "structure": {"cell": {"a": 3.889, "b": 12.619, "c": 12.789}, "sites": [["Mn", "8f", 0, 0.3676, 0.0653], ["Pu", "4c", 0, 0.1145, 0.25], ["Se", "4a", 0, 0, 0], ["Se", "4c", 0, 0.4456, 0.25], ["Se", "8f", 0, 0.2744, 0.6132]], "relaxed_in": "r²SCAN", "starting_structure": "a calculated one from the Alexandria database"}, "values": {"filled_shells": {"Mn 3d": {"electrons_per_atom": 5.3, "centre_eV": -3.52, "lower_mark_eV": -4.7, "upper_mark_eV": -1.8}, "Pu 6d": {"electrons_per_atom": 2.1, "centre_eV": null, "lower_mark_eV": null, "upper_mark_eV": -1.2}, "Pu 5f": {"electrons_per_atom": 5.3, "centre_eV": -1.07, "lower_mark_eV": -2.2, "upper_mark_eV": -0.3}, "Se 4p": {"electrons_per_atom": 4.7, "centre_eV": -3.05, "lower_mark_eV": -5.0, "upper_mark_eV": -1.1}}, "states_at_the_fermi_level_per_eV_per_atom": 0.47, "mean_states_per_eV_per_atom_in_ranges_from_the_fermi_level": {"−1.5 to 0 eV": 0.72, "−0.3 to 0 eV": 0.54, "0 to 0.3 eV": 0.39, "0 to 1.5 eV": 0.34}, "shares_at_the_fermi_level_percent": {"Se 4p": 42, "Pu 5f": 37, "Mn 3d": 13, "Pu 6d": 4, "the rest": 3}, "states_at_the_fermi_level_per_eV_per_atom_of_its_element": {"Mn 3d": 0.22, "Pu 6d": 0.15, "Pu 5f": 1.22, "Se 4p": 0.35}}, "ground_state": {"method": "r²SCAN", "program": "our DFT code", "energy_above_hull_meV_per_atom": 34, "magnetic_order": "ferromagnetic"}, "notes_on_the_results": {"notes": ["Part of Pu 6d lies far down, among the s bands, which pull its lower mark down to −13.1 eV, and can pull its centre too, which comes out at −5.06 eV, so neither is given as a value.", "Within 1.5 eV of the Fermi level the density of states, per eV and atom and averaged over about 0.1 eV, is highest (1.14) at the lower end of that range. Within 1.5 eV of the Fermi level it is lowest (0.065) at +1.05 eV.", "The remaining notes are on the crystal's structure and ground state.", "The ground state's moments on plutonium are the spins alone, without the orbital moments that spin–orbit coupling brings. The real moments on plutonium, and their order, may be quite different, or they may vanish."]}, "run_times": {"this_property": ["Our DFT code, r²SCAN single point with density of states (14 atoms, 300 k-points, 1,944-point k-mesh for the density of states, spin-polarised): 4.3 min on 16 vCPUs (Intel Xeon)."]}}